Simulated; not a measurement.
{"formula": "Pd8CuTe2", "space_group": "Immm", "property": "Bader charges", "method": {"name": "r²SCAN, with Bader's analysis of the density", "program": "our DFT code", "known_error": "In our tests on over 100 crystals, our DFT code's and VASP's mean charges of an element differed by 0.01 e in the median, and by about 0.3 e at most, in perchlorates, where our DFT code's match a calculation with all the electrons."}, "notes": ["A Bader charge is not an oxidation state: in a salt it's usually smaller, and in an alloy it also counts how the atoms share the space.", "Our own script averages the atoms' charges, and gives any maximum of the density on a bond between two like atoms of a non-metal or metalloid to those atoms.", "Electrons between the atoms, as in an electride, count as an atom's unless the density has a maximum there.", "The values leave out spin–orbit coupling."], "values": {"mean_charges_e": {"Pd": -0.12, "Cu": 0.27, "Te": 0.35}, "mean_basin_volumes_Å3": {"Pd": 16.3, "Cu": 11.8, "Te": 19.4}}, "structure": {"cell": {"a": 4.037, "b": 7.578, "c": 11.853}, "sites": [["Pd", "4g", 0, 0.2694, 0], ["Pd", "4i", 0, 0, 0.1506], ["Pd", "8l", 0, 0.2435, 0.3391], ["Cu", "2b", 0, 0.5, 0.5], ["Te", "4j", 0.5, 0, 0.3284]], "relaxed_in": "r²SCAN", "starting_structure": "a calculated one from the Alexandria database"}, "ground_state": {"method": "r²SCAN", "program": "our DFT code", "energy_above_hull_meV_per_atom": 28, "magnetic_order": "none"}, "run_times": {"this_property": ["Our DFT code, r²SCAN single point with Bader charges (11 atoms, 540 k-points): 64 s on 4 vCPUs (Intel Xeon)."]}}